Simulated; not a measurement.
{"formula": "C18H12Br2MnN6", "space_group": "P-1", "property": "altermagnetism and spin splitting", "method": {"name": "r²SCAN+rVV10", "program": "dft", "known_error": "Its classing of a given order agreed with a second analysis for all 137 antiferromagnets in our tests, so it is as sure as the calculated order and structure."}, "notes": ["The remaining notes are on the crystal's structure and ground state.", "Without a U, the gap in r²SCAN+rVV10 of a compound with moments on an open d shell can be several times too narrow.", "r²SCAN+rVV10 can choose the wrong magnetic order, or give one to a crystal that really has none."], "values": {"is_altermagnet": false, "largest_spin_moment_within_a_sphere_μB": 4.06}, "structure": {"cell": {"a": 8.572, "b": 10.192, "c": 10.961, "alpha": 108.8, "beta": 97.52, "gamma": 92.87}, "sites": [["Mn", "2i", 0.1013, 0.0965, 0.3486], ["C", "2i", 0.0402, 0.7776, 0.195], ["C", "2i", 0.0582, 0.6377, 0.1381], ["C", "2i", 0.1024, 0.6532, 0.5034], ["C", "2i", 0.1122, 0.1658, 0.8234], ["C", "2i", 0.2055, 0.5909, 0.1592], ["C", "2i", 0.2177, 0.7577, 0.9146], ["C", "2i", 0.2185, 0.6197, 0.8381], ["C", "2i", 0.236, 0.5832, 0.4767], ["C", "2i", 0.2517, 0.9811, 0.7513], ["C", "2i", 0.2526, 0.8415, 0.6567], ["C", "2i", 0.2995, 0.8254, 0.2944], ["C", "2i", 0.3276, 0.6871, 0.2387], ["C", "2i", 0.3544, 0.8248, 0.9984], ["C", "2i", 0.3691, 0.1785, 0.9052], ["C", "2i", 0.3565, 0.5548, 0.8484], ["C", "2i", 0.3829, 0.6497, 0.5428], ["C", "2i", 0.392, 0.781, 0.6352], ["C", "2i", 0.4869, 0.7506, 0.0021], ["N", "2i", 0.1115, 0.0316, 0.7531], ["N", "2i", 0.1096, 0.78, 0.5913], ["N", "2i", 0.1589, 0.8709, 0.273], ["N", "2i", 0.2376, 0.2442, 0.9016], ["N", "2i", 0.3831, 0.0495, 0.8263], ["N", "2i", 0.4893, 0.6179, 0.9276], ["H", "2i", -0.0149, 0.608, 0.4522], ["H", "2i", 0.0441, 0.4303, 0.9206], ["H", "2i", 0.1119, 0.811, 0.9093], ["H", "2i", 0.114, 0.5631, 0.7712], ["H", "2i", 0.2268, 0.4828, 0.1151], ["H", "2i", 0.2241, 0.4802, 0.4037], ["H", "2i", 0.3592, 0.9321, 0.0609], ["H", "2i", 0.358, 0.4465, 0.7896], ["H", "2i", 0.3929, 0.9022, 0.3582], ["H", "2i", 0.4444, 0.6565, 0.2597], ["H", "2i", 0.4912, 0.6029, 0.5222], ["H", "2i", 0.504, 0.8352, 0.6901], ["Br", "2i", 0.1992, 0.2009, 0.1944], ["Br", "2i", 0.2793, 0.1906, 0.5599]], "relaxed_in": "r²SCAN+rVV10", "starting_structure": "a measured one from the Crystallography Open Database"}, "ground_state": {"method": "r²SCAN+rVV10", "program": "dft", "energy_above_hull_meV_per_atom": 218, "magnetic_order": "antiferromagnetic"}, "notes_on_the_results": {"notes": ["In the calculated order, spins are opposed in all of the Mn–Mn pairs at 4.82 Å. The real crystal's pattern can be another.", "It isn't an altermagnet, since an inversion takes one spin's atoms to the other's, which makes the two spins' bands the same at every k-point. None of the orders that were searched is one.", "The remaining notes are on the crystal's structure and ground state.", "Its volume ends 6% smaller than in the measured structure from which it began. The calculation leaves out thermal and zero-point expansion."]}}